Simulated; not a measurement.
{"formula": "Be5Te3Se2", "space_group": "I-4m2", "property": "point defect", "of": {"defect": "interstitial Be"}, "method": {"name": "HSE06 supercell at one k-point, with the atoms held where r²SCAN left them after a search in PBEsol, and corrected for its size", "program": "VASP 6.6.1, with our DFT code for the band gap and the permittivities, and pydefect 0.10.1 for the correction"}, "notes": ["Charges from +2 to 0 were calculated, in a supercell of 90 atoms whose images lie 11.6 Å apart. There, at one mean-value k-point, away from Γ, VASP relaxed seven defect structures with PBEsol, and then, with r²SCAN, the best at each charge that the defect held. A relaxation stops, often at its first step in the second functional, once it is predicted to gain under 4 meV more in the first or 8 meV in the second, and that gain is counted. One that runs out of steps may have up to 50 meV left. The size correction (after Kumagai and Oba) uses a static permittivity of 8.0 to 8.2 by axis.", "Each charge's spin was chosen at a k-point that splits degenerate levels, and in PBEsol unless another came close there, so a higher one may be the true one. Only its likeliest places were calculated, so a lower one may have been missed. Only the nearest neighbours are listed, so longer bonds may be left out.", "The remaining notes are on the crystal's structure and ground state.", "The gap in r²SCAN is typically 20 to 30% too narrow, by our tests.", "With spin–orbit coupling a gap in r²SCAN is usually too narrow, so it needn't be nearer the real one than the gap without."], "caution": "Some of these results are doubtful; see the notes after them.", "values": {"host_band_gap_eV": 2.66, "stable_charges": [2, 1, 0], "further_charges_may_be_stable": true, "transition_levels": [{"charges": "+2/+1", "above_valence_band_eV": 1.35, "below_conduction_band_eV": 1.31}, {"charges": "+1/0", "above_valence_band_eV": 2.01, "below_conduction_band_eV": 0.64}]}, "structure": {"cell": {"a": 3.871, "c": 27.197}, "sites": [["Be", "2a", 0, 0, 0], ["Be", "4e", 0, 0, 0.1968], ["Be", "4e", 0, 0, 0.4098], ["Te", "2c", 0, 0.5, 0.25], ["Te", "4f", 0, 0.5, 0.6437], ["Se", "4f", 0, 0.5, 0.0451]], "relaxed_in": "r²SCAN", "starting_structure": "a calculated one, made by putting other elements into a structure from the Materials Project or the Crystallography Open Database and relaxing it with the learned potential PET-OMat"}, "ground_state": {"method": "r²SCAN", "program": "our DFT code", "energy_above_hull_meV_per_atom": 34, "magnetic_order": "none"}, "notes_on_the_results": {"notes": ["VASP then ran HSE06 on three of the defect's structures and on the perfect cell, with the atoms held. Those are the states that were stable in r²SCAN or might become so, and the hybrid hasn't tested any other charge. The valence-band top is the perfect cell's highest level, moved by r²SCAN's step from its k-point to the true top, and the gap of 2.7 eV is HSE06's by our DFT code. These values leave out spin–orbit coupling, which narrows the ground state's gap by 0.27 eV.", "As the Fermi level rises through the gap, the defect's charge goes from +2 to +1, then 0. (+2/+1) lies 1.35 eV above the valence-band top and 1.31 eV below the conduction-band bottom. (+1/0) lies 2.01 eV above the valence-band top and 0.64 eV below the conduction-band bottom. No negative state was found to be stable in the gap.", "Counting from the valence-band top, the study from r²SCAN's energies, in the same gap, has (+2/+1) at 1.30 eV; (+1/0) at 2.07 eV.", "At a charge of +2, it has 4 Te at 2.45 Å and 5 Be at 2.79 to 2.97 Å. At a charge of +1, with one unpaired electron and 52% of the atoms' spin on one Be, it has 4 Be at 2.44 to 2.47 Å, 1 Se at 2.50 Å and 4 Te at 2.78 Å. At a charge of 0, it has 4 Be at 2.33 to 2.41 Å, 1 Se at 2.59 Å and 4 Te at 2.81 Å.", "No run was made at a negative charge, since the search stops where PBEsol shows no level of the defect's own for more electrons, so such a state isn't ruled out.", "HSE06 often makes so wide a gap too narrow, by a few tenths of an eV or, in the widest, by over 2 eV, so levels may lie further from one edge or both than is given, and one just inside the true gap may be missed."], "on_the_method": {"known_error": "This sort of defect wasn't checked systematically, but donors' levels deeper than 0.1 eV were 0.3 eV from measured ones on average, and anion vacancies' 0.5 eV."}}, "run_times": {"this_property": ["Our DFT code, r²SCAN single point (10 atoms, 49 k-points): 9 s on 4 vCPUs (AMD EPYC).", "Our DFT code, HSE06 single point with band energies (10 atoms, 49 k-points, bands at 3 k-points): 67 s on 16 vCPUs (AMD EPYC).", "Our DFT code, r²SCAN single point with band energies (10 atoms, 144 k-points, bands at 4 k-points): 11 s on 4 vCPUs (AMD EPYC).", "Our DFT code, r²SCAN DFPT Γ-point phonons, permittivity and Born charges with their ground state (10 atoms, 81 k-points, further k-points of its own for the field's response): 34 s on 16 vCPUs (AMD EPYC).", "pydefect, finite-size charge corrections, 9 runs: 2 to 4 s each on 4 vCPUs (AMD EPYC), summing to 26 s.", "Its runs, timed or not, include those on the perfect crystal, and the semilocal search for the defect's structures."]}}